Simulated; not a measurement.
{"material": "amorphous B₀.₇Y₀.₃O₁.₅ on 4H-SiC", "family": "amorphous insulators on GaN and silicon carbide", "design": {"channel": "4H-SiC", "host": "B", "guest": "Y", "share": 0.3, "nitrogen": 0}, "what": "one periodic stack of amorphous B₀.₇Y₀.₃O₁.₅ and 4H-SiC(0001), with two interfaces", "formula": "Y13B31C120H24O78Si120", "method": "Quenched from the melt with the learned potential PET-MAD, and partly relaxed in r²SCAN with the channel's inner planes held. The barriers use this stack's line-up, HSE06 edges for the channel, and dielectric-dependent PBE0 edges for the vibrating glass. The channel is two mirrored halves, whose backs are capped with hydrogen and face each other across a gap.", "check_against_measurements": {"summary": "Barriers for holes were compared with 18 photoemission values from three groups, mostly of simple oxides on GaN. A change of insulator within one group's values was 0.63 eV off, against 1.03 eV for predicting no change, but among the metal oxides alone it was hardly better than predicting no change. Barriers for electrons failed the same check (1.6 eV off, no better than no change), and oxynitrides, the interface's own dipole and the other properties are unchecked.", "properties": {"barrier for holes": {"bar": "missed, with an error in a change of 0.63 eV, where 0.5 was allowed and predicting no change gives 1.03", "least_change_taken_as_resolved": "0.65 eV"}}, "failed": {"barrier for electrons": "an error in a change of 1.63 eV, against a bar of 0.50 and 1.60 for predicting no change"}}, "known_limit": "Against 12 measured cases on GaN and SiC, ten of this method's conduction edges were within about 0.8 eV, as often high as low. MgO's was about 3 eV too low, and that of an oxide of Al and Ti 1.5 eV too high. So a change in the barrier for electrons between insulators was no better than predicting none.", "caveats": ["By our own rule, a cell is partly crystallised if its cations' strongest Bragg peak is over half a perfect crystal's. Glassy ones have 0.15 to 0.4 of it, and some lie between.", "The hybrid's gaps of these glasses can miss those of real films by about 2 eV either way. Silica's is 9.9 eV against a measured 8.9 (Afanas'ev and Stesmans, 2000), and MgO's barriers on GaN are 2.3 eV for holes and 0.1 for electrons, against a measured 1.2 and 2.8 (Supardan and colleagues, 2019)."], "quench_ps": 13.8, "partly_crystallised": false, "strongest_bragg_peak_of_the_cations": 0.15, "barriers_ev": {"electrons": 1.266, "holes": 3.698}, "r2scan_gap_at_one_k_point_ev": 2.799, "largest_force_left_ev_angstrom": 0.254, "structure_from_learned_potential": {"lattice_angstrom": [[9.228, 5.328, 0.0], [-9.228, 5.328, 0.0], [0.0, 0.0, 46.111]], "sites_fractional": [["Si", 0.9979, 0.5001, 0.594], ["Si", 0.1658, 0.8328, 0.5956], ["Si", 0.006, 0.0073, 0.5942], ["Si", 0.1645, 0.3287, 0.5935], ["Si", 0.3346, 0.6644, 0.5937], ["Si", 0.3292, 0.1674, 0.5946], ["Si", 0.4978, 0.5046, 0.5944], ["Si", 0.6682, 0.8384, 0.595], ["Si", 0.501, 0.0033, 0.5969], ["Si", 0.6713, 0.3361, 0.5946], ["Si", 0.8327, 0.6707, 0.5941], ["Si", 0.8344, 0.1749, 0.5937], ["C", 0.1672, 0.6668, 0.5817], ["C", 0.3328, 0.0008, 0.5821], ["C", 0.1677, 0.1678, 0.5785], ["C", 0.3307, 0.4974, 0.5798], ["C", 0.5003, 0.8354, 0.5815], ["C", 0.5016, 0.3361, 0.5829], ["C", 0.6658, 0.67, 0.5808], ["C", 0.8357, 0.0051, 0.5819], ["C", 0.6659, 0.168, 0.5804], ["C", 0.8337, 0.5043, 0.5802], ["C", 0.001, 0.8366, 0.5812], ["C", 0.0021, 0.3363, 0.5799], ["Si", 0.1666, 0.6667, 0.5401], ["Si", 0.3331, 0.9999, 0.5406], ["Si", 0.1668, 0.1666, 0.5389], ["Si", 0.3326, 0.4991, 0.5394], ["Si", 0.5002, 0.8341, 0.5403], ["Si", 0.5003, 0.3337, 0.5405], ["Si", 0.6663, 0.6673, 0.5399], ["Si", 0.8337, 0.0011, 0.5402], ["Si", 0.6661, 0.1665, 0.5399], ["Si", 0.8332, 0.5007, 0.5396], ["Si", 0.0006, 0.8342, 0.5401], ["Si", 0.0005, 0.3338, 0.5394], ["C", 0.1667, 0.5, 0.5262], ["C", 0.3333, 0.8333, 0.5262], ["C", 0.1667, 1.0, 0.5262], ["C", 0.3333, 0.3333, 0.5262], ["C", 0.5, 0.6667, 0.5262], ["C", 0.5, 0.1667, 0.5262], ["C", 0.6667, 0.5, 0.5262], ["C", 0.8333, 0.8333, 0.5262], ["C", 0.6667, 1.0, 0.5262], ["C", 0.8333, 0.3333, 0.5262], ["C", 0.0, 0.6667, 0.5262], ["C", 0.0, 0.1667, 0.5262], ["Si", 0.1667, 0.5, 0.4851], ["Si", 0.3333, 0.8333, 0.4851], ["Si", 0.1667, 1.0, 0.4851], ["Si", 0.3333, 0.3333, 0.4851], ["Si", 0.5, 0.6667, 0.4851], ["Si", 0.5, 0.1667, 0.4851], ["Si", 0.6667, 0.5, 0.4851], ["Si", 0.8333, 0.8333, 0.4851], ["Si", 0.6667, 1.0, 0.4851], ["Si", 0.8333, 0.3333, 0.4851], ["Si", 0.0, 0.6667, 0.4851], ["Si", 0.0, 0.1667, 0.4851], ["C", 0.1667, 0.6667, 0.4714], ["C", 0.3333, 0.0, 0.4714], ["C", 0.1667, 0.1667, 0.4714], ["C", 0.3333, 0.5, 0.4714], ["C", 0.5, 0.8333, 0.4714], ["C", 0.5, 0.3333, 0.4714], ["C", 0.6667, 0.6667, 0.4714], ["C", 0.8333, 0.0, 0.4714], ["C", 0.6667, 0.1667, 0.4714], ["C", 0.8333, 0.5, 0.4714], ["C", 0.0, 0.8333, 0.4714], ["C", 0.0, 0.3333, 0.4714], ["Si", 0.1667, 0.6667, 0.4305], ["Si", 0.3333, 0.0, 0.4305], ["Si", 0.1667, 0.1667, 0.4305], ["Si", 0.3333, 0.5, 0.4305], ["Si", 0.5, 0.8333, 0.4305], ["Si", 0.5, 0.3333, 0.4305], ["Si", 0.6667, 0.6667, 0.4305], ["Si", 0.8333, 0.0, 0.4305], ["Si", 0.6667, 0.1667, 0.4305], ["Si", 0.8333, 0.5, 0.4305], ["Si", 0.0, 0.8333, 0.4305], ["Si", 0.0, 0.3333, 0.4305], ["C", 1.0, 0.5, 0.417], ["C", 0.1667, 0.8333, 0.417], ["C", 0.0, 0.0, 0.417], ["C", 0.1667, 0.3333, 0.417], ["C", 0.3333, 0.6667, 0.417], ["C", 0.3333, 0.1667, 0.417], ["C", 0.5, 0.5, 0.417], ["C", 0.6667, 0.8333, 0.417], ["C", 0.5, 1.0, 0.417], ["C", 0.6667, 0.3333, 0.417], ["C", 0.8333, 0.6667, 0.417], ["C", 0.8333, 0.1667, 0.417], ["Si", 1.0, 0.5, 0.3759], ["Si", 0.1667, 0.8333, 0.3759], ["Si", 0.0, 0.0, 0.3759], ["Si", 0.1667, 0.3333, 0.3759], ["Si", 0.3333, 0.6667, 0.3759], ["Si", 0.3333, 0.1667, 0.3759], ["Si", 0.5, 0.5, 0.3759], ["Si", 0.6667, 0.8333, 0.3759], ["Si", 0.5, 1.0, 0.3759], ["Si", 0.6667, 0.3333, 0.3759], ["Si", 0.8333, 0.6667, 0.3759], ["Si", 0.8333, 0.1667, 0.3759], ["C", 0.1667, 0.6667, 0.3622], ["C", 0.3333, 0.0, 0.3622], ["C", 0.1667, 0.1667, 0.3622], ["C", 0.3333, 0.5, 0.3622], ["C", 0.5, 0.8333, 0.3622], ["C", 0.5, 0.3333, 0.3622], ["C", 0.6667, 0.6667, 0.3622], ["C", 0.8333, 0.0, 0.3622], ["C", 0.6667, 0.1667, 0.3622], ["C", 0.8333, 0.5, 0.3622], ["C", 0.0, 0.8333, 0.3622], ["C", 0.0, 0.3333, 0.3622], ["H", 0.1667, 0.6667, 0.339], ["H", 0.3333, 0.0, 0.339], ["H", 0.1667, 0.1667, 0.339], ["H", 0.3333, 0.5, 0.339], ["H", 0.5, 0.8333, 0.339], ["H", 0.5, 0.3333, 0.339], ["H", 0.6667, 0.6667, 0.339], ["H", 0.8333, 0.0, 0.339], ["H", 0.6667, 0.1667, 0.339], ["H", 0.8333, 0.5, 0.339], ["H", 0.0, 0.8333, 0.339], ["H", 0.0, 0.3333, 0.339], ["Si", 0.0017, 0.4969, 0.9988], ["Si", 0.1602, 0.831, 0.998], ["Si", 0.9995, 0.0021, 0.9981], ["Si", 0.1678, 0.3357, 0.9985], ["Si", 0.3366, 0.6727, 0.0022], ["Si", 0.3331, 0.1681, 0.9979], ["Si", 0.5045, 0.5052, 0.0014], ["Si", 0.6674, 0.8311, 0.002], ["Si", 0.5011, 0.9975, 0.9999], ["Si", 0.6679, 0.3344, 0.9982], ["Si", 0.83, 0.6674, 0.0019], ["Si", 0.8336, 0.1663, 0.9989], ["C", 0.1658, 0.6675, 0.0131], ["C", 0.3315, 0.9982, 0.0115], ["C", 0.167, 0.1679, 0.0125], ["C", 0.3351, 0.5031, 0.013], ["C", 0.5028, 0.8354, 0.0151], ["C", 0.5005, 0.3347, 0.013], ["C", 0.6667, 0.6668, 0.0163], ["C", 0.8334, 0.0001, 0.0133], ["C", 0.6656, 0.1665, 0.0125], ["C", 0.8353, 0.5006, 0.0126], ["C", 0.9991, 0.8347, 0.0133], ["C", 0.0004, 0.3327, 0.0136], ["Si", 0.1659, 0.6668, 0.0543], ["Si", 0.3327, 0.9997, 0.0536], ["Si", 0.1665, 0.1668, 0.0537], ["Si", 0.3333, 0.5, 0.0545], ["Si", 0.5008, 0.8341, 0.0554], ["Si", 0.5, 0.3333, 0.0541], ["Si", 0.6667, 0.6666, 0.0559], ["Si", 0.8339, 0.0005, 0.0543], ["Si", 0.6664, 0.1668, 0.0539], ["Si", 0.8337, 0.4996, 0.0541], ["Si", 0.0003, 0.8341, 0.0543], ["Si", 1.0, 0.333, 0.0541], ["C", 0.1667, 0.5, 0.0681], ["C", 0.3333, 0.8333, 0.0681], ["C", 0.1667, 1.0, 0.0681], ["C", 0.3333, 0.3333, 0.0681], ["C", 0.5, 0.6667, 0.0681], ["C", 0.5, 0.1667, 0.0681], ["C", 0.6667, 0.5, 0.0681], ["C", 0.8333, 0.8333, 0.0681], ["C", 0.6667, 1.0, 0.0681], ["C", 0.8333, 0.3333, 0.0681], ["C", 0.0, 0.6667, 0.0681], ["C", 0.0, 0.1667, 0.0681], ["Si", 0.1667, 0.5, 0.1092], ["Si", 0.3333, 0.8333, 0.1092], ["Si", 0.1667, 1.0, 0.1092], ["Si", 0.3333, 0.3333, 0.1092], ["Si", 0.5, 0.6667, 0.1092], ["Si", 0.5, 0.1667, 0.1092], ["Si", 0.6667, 0.5, 0.1092], ["Si", 0.8333, 0.8333, 0.1092], ["Si", 0.6667, 1.0, 0.1092], ["Si", 0.8333, 0.3333, 0.1092], ["Si", 0.0, 0.6667, 0.1092], ["Si", 0.0, 0.1667, 0.1092], ["C", 0.1667, 0.6667, 0.1229], ["C", 0.3333, 0.0, 0.1229], ["C", 0.1667, 0.1667, 0.1229], ["C", 0.3333, 0.5, 0.1229], ["C", 0.5, 0.8333, 0.1229], ["C", 0.5, 0.3333, 0.1229], ["C", 0.6667, 0.6667, 0.1229], ["C", 0.8333, 0.0, 0.1229], ["C", 0.6667, 0.1667, 0.1229], ["C", 0.8333, 0.5, 0.1229], ["C", 0.0, 0.8333, 0.1229], ["C", 0.0, 0.3333, 0.1229], ["Si", 0.1667, 0.6667, 0.1638], ["Si", 0.3333, 0.0, 0.1638], ["Si", 0.1667, 0.1667, 0.1638], ["Si", 0.3333, 0.5, 0.1638], ["Si", 0.5, 0.8333, 0.1638], ["Si", 0.5, 0.3333, 0.1638], ["Si", 0.6667, 0.6667, 0.1638], ["Si", 0.8333, 0.0, 0.1638], ["Si", 0.6667, 0.1667, 0.1638], ["Si", 0.8333, 0.5, 0.1638], ["Si", 0.0, 0.8333, 0.1638], ["Si", 0.0, 0.3333, 0.1638], ["C", 1.0, 0.5, 0.1773], ["C", 0.1667, 0.8333, 0.1773], ["C", 0.0, 0.0, 0.1773], ["C", 0.1667, 0.3333, 0.1773], ["C", 0.3333, 0.6667, 0.1773], ["C", 0.3333, 0.1667, 0.1773], ["C", 0.5, 0.5, 0.1773], ["C", 0.6667, 0.8333, 0.1773], ["C", 0.5, 1.0, 0.1773], ["C", 0.6667, 0.3333, 0.1773], ["C", 0.8333, 0.6667, 0.1773], ["C", 0.8333, 0.1667, 0.1773], ["Si", 1.0, 0.5, 0.2184], ["Si", 0.1667, 0.8333, 0.2184], ["Si", 0.0, 0.0, 0.2184], ["Si", 0.1667, 0.3333, 0.2184], ["Si", 0.3333, 0.6667, 0.2184], ["Si", 0.3333, 0.1667, 0.2184], ["Si", 0.5, 0.5, 0.2184], ["Si", 0.6667, 0.8333, 0.2184], ["Si", 0.5, 1.0, 0.2184], ["Si", 0.6667, 0.3333, 0.2184], ["Si", 0.8333, 0.6667, 0.2184], ["Si", 0.8333, 0.1667, 0.2184], ["C", 0.1667, 0.6667, 0.2321], ["C", 0.3333, 0.0, 0.2321], ["C", 0.1667, 0.1667, 0.2321], ["C", 0.3333, 0.5, 0.2321], ["C", 0.5, 0.8333, 0.2321], ["C", 0.5, 0.3333, 0.2321], ["C", 0.6667, 0.6667, 0.2321], ["C", 0.8333, 0.0, 0.2321], ["C", 0.6667, 0.1667, 0.2321], ["C", 0.8333, 0.5, 0.2321], ["C", 0.0, 0.8333, 0.2321], ["C", 0.0, 0.3333, 0.2321], ["H", 0.1667, 0.6667, 0.2553], ["H", 0.3333, 0.0, 0.2553], ["H", 0.1667, 0.1667, 0.2553], ["H", 0.3333, 0.5, 0.2553], ["H", 0.5, 0.8333, 0.2553], ["H", 0.5, 0.3333, 0.2553], ["H", 0.6667, 0.6667, 0.2553], ["H", 0.8333, 0.0, 0.2553], ["H", 0.6667, 0.1667, 0.2553], ["H", 0.8333, 0.5, 0.2553], ["H", 0.0, 0.8333, 0.2553], ["H", 0.0, 0.3333, 0.2553], ["O", 0.9077, 0.557, 0.8637], ["O", 0.8634, 0.7614, 0.758], ["O", 0.557, 0.1379, 0.8334], ["B", 0.9656, 0.4074, 0.7293], ["B", 0.7924, 0.2342, 0.8165], ["B", 0.9825, 0.5757, 0.8905], ["O", 0.4331, 0.612, 0.6724], ["O", 0.2196, 0.3974, 0.6852], ["B", 0.3284, 0.5385, 0.6922], ["O", 0.9705, 0.476, 0.629], ["O", 0.3926, 0.7748, 0.7542], ["O", 0.5509, 0.627, 0.8673], ["B", 0.2619, 0.2909, 0.6868], ["B", 0.3619, 0.8622, 0.8572], ["O", 0.2404, 0.839, 0.7803], ["O", 0.3512, 0.7039, 0.9662], ["O", 0.5081, 0.0133, 0.6315], ["B", 0.6715, 0.9287, 0.7239], ["Y", 0.3244, 0.4614, 0.8042], ["O", 0.3421, 0.1782, 0.9629], ["O", 0.1213, 0.2211, 0.9037], ["O", 0.8482, 0.3435, 0.8369], ["O", 0.4498, 0.4142, 0.7714], ["O", 0.4318, 0.8103, 0.9218], ["B", 0.1701, 0.1629, 0.6394], ["O", 0.8118, 0.8216, 0.6679], ["O", 0.5706, 0.2015, 0.9027], ["B", 0.7675, 0.7618, 0.7371], ["B", 0.8047, 0.4318, 0.8488], ["B", 0.2793, 0.8071, 0.7549], ["O", 0.4862, 0.5254, 0.6296], ["O", 0.0322, 0.0355, 0.6295], ["O", 0.9766, 0.2945, 0.7187], ["Y", 0.6176, 0.8132, 0.8984], ["O", 0.1729, 0.3485, 0.9635], ["O", 0.6672, 0.3394, 0.9632], ["B", 0.8373, 0.3501, 0.6384], ["B", 0.1174, 0.7769, 0.6588], ["B", 0.4628, 0.4787, 0.8695], ["O", 0.0257, 0.475, 0.7554], ["O", 0.3248, 0.9673, 0.865], ["O", 0.3267, 0.5919, 0.7188], ["B", 0.5789, 0.5092, 0.7839], ["Y", 0.9451, 0.8277, 0.933], ["B", 0.8281, 0.6519, 0.7769], ["O", 0.785, 0.8987, 0.8441], ["O", 0.4725, 0.3997, 0.8921], ["O", 0.2992, 0.1693, 0.6293], ["O", 0.7795, 0.9, 0.7348], ["O", 0.0777, 0.8631, 0.8469], ["O", 0.1634, 0.1667, 0.6714], ["O", 0.6732, 0.8478, 0.6303], ["O", 0.1147, 0.3236, 0.7765], ["Y", 0.9786, 0.2228, 0.6694], ["Y", 0.0002, 0.2878, 0.9339], ["O", 0.6991, 0.0646, 0.7262], ["O", 0.7016, 0.5158, 0.7716], ["B", 0.8942, 0.9662, 0.8657], ["O", 0.8435, 0.2134, 0.6288], ["O", 0.7396, 0.085, 0.8312], ["O", 0.0161, 0.4793, 0.9022], ["O", 0.6708, 0.6442, 0.7232], ["Y", 0.4587, 0.2301, 0.8612], ["Y", 0.5044, 0.3415, 0.9379], ["O", 0.516, 0.9161, 0.8563], ["B", 0.1874, 0.9591, 0.8622], ["Y", 0.5779, 0.0752, 0.6756], ["Y", 0.1188, 0.7144, 0.8147], ["B", 0.1146, 0.1452, 0.8812], ["O", 0.7039, 0.3399, 0.6296], ["O", 0.378, 0.3936, 0.8461], ["O", 0.8041, 0.2389, 0.7887], ["O", 0.3732, 0.3128, 0.7025], ["O", 0.9938, 0.9945, 0.963], ["O", 0.8423, 0.9945, 0.7957], ["B", 0.6621, 0.6742, 0.9555], ["Y", 0.5662, 0.4157, 0.7263], ["O", 0.7177, 0.0749, 0.9047], ["Y", 0.8849, 0.139, 0.7579], ["O", 0.8005, 0.6743, 0.9666], ["O", 0.158, 0.8164, 0.6305], ["O", 0.5006, 0.9669, 0.9639], ["O", 0.8377, 0.1672, 0.9641], ["B", 0.269, 0.852, 0.7025], ["O", 0.9877, 0.7552, 0.6692], ["O", 0.3886, 0.9811, 0.6997], ["O", 0.0248, 0.7047, 0.9048], ["O", 0.6537, 0.7985, 0.9667], ["O", 0.7623, 0.0124, 0.6706], ["O", 0.1558, 0.2957, 0.6289], ["O", 0.8715, 0.4474, 0.717], ["O", 0.534, 0.5329, 0.9652], ["B", 0.4432, 0.8345, 0.9511], ["O", 0.8287, 0.6803, 0.6291], ["O", 0.6829, 0.6885, 0.9253], ["O", 0.136, 0.813, 0.9621], ["O", 0.6751, 0.4249, 0.8455], ["O", 0.2084, 0.7948, 0.7292], ["B", 0.7484, 0.8943, 0.6562], ["O", 0.2685, 0.7295, 0.85], ["B", 0.4212, 0.5933, 0.643], ["B", 0.5946, 0.0431, 0.841], ["B", 0.6425, 0.1358, 0.9056], ["Y", 0.758, 0.6662, 0.8408], ["O", 0.3444, 0.6465, 0.6289], ["B", 0.7941, 0.9911, 0.8212], ["Y", 0.1639, 0.6604, 0.9349], ["O", 0.2107, 0.0896, 0.8759], ["O", 0.6409, 0.306, 0.6953], ["O", 0.5861, 0.5975, 0.806], ["O", 0.8459, 0.3362, 0.6704], ["O", 0.5453, 0.8151, 0.7132], ["O", 0.8932, 0.6673, 0.803], ["B", 0.099, 0.4436, 0.7763], ["B", 0.7854, 0.3681, 0.6941], ["O", 0.2076, 0.7661, 0.678], ["B", 0.876, 0.7536, 0.6547], ["B", 0.4231, 0.7294, 0.7286], ["O", 0.8658, 0.8877, 0.8901], ["O", 0.1681, 0.5415, 0.7986], ["O", 0.0151, 0.4942, 0.9633], ["O", 0.0053, 0.0988, 0.8598]]}, "structure_after_r2scan": {"lattice_angstrom": [[9.228, 5.328, 0.0], [-9.228, 5.328, 0.0], [0.0, 0.0, 46.111]], "sites_fractional": [["Si", 0.9982, 0.4996, 0.5938], ["Si", 0.1664, 0.8334, 0.5954], ["Si", 0.0056, 0.007, 0.5942], ["Si", 0.1653, 0.3292, 0.5932], ["Si", 0.3343, 0.6646, 0.5936], ["Si", 0.3296, 0.1665, 0.5941], ["Si", 0.4979, 0.5046, 0.5947], ["Si", 0.6667, 0.8371, 0.5947], ["Si", 0.4988, 0.0014, 0.5949], ["Si", 0.6712, 0.3342, 0.595], ["Si", 0.8332, 0.6709, 0.5948], ["Si", 0.8348, 0.1729, 0.5931], ["C", 0.167, 0.6668, 0.5819], ["C", 0.3318, 0.0004, 0.5813], ["C", 0.1676, 0.1675, 0.5786], ["C", 0.3311, 0.4976, 0.58], ["C", 0.4997, 0.8342, 0.581], ["C", 0.5021, 0.3358, 0.5834], ["C", 0.6662, 0.6693, 0.5812], ["C", 0.8351, 0.0036, 0.5819], ["C", 0.6662, 0.1675, 0.5801], ["C", 0.8331, 0.5038, 0.5809], ["C", 0.0008, 0.8364, 0.5816], ["C", 0.0022, 0.3358, 0.5799], ["Si", 0.1666, 0.6665, 0.5401], ["Si", 0.3326, 0.9998, 0.5401], ["Si", 0.1666, 0.1664, 0.5389], ["Si", 0.3327, 0.4991, 0.5394], ["Si", 0.5, 0.8335, 0.54], ["Si", 0.5007, 0.3338, 0.5405], ["Si", 0.6663, 0.667, 0.54], ["Si", 0.8337, 0.0007, 0.54], ["Si", 0.6664, 0.1667, 0.5396], ["Si", 0.833, 0.5006, 0.5399], ["Si", 0.0004, 0.8342, 0.5401], ["Si", 0.0008, 0.3338, 0.5393], ["C", 0.1667, 0.5, 0.5262], ["C", 0.3333, 0.8333, 0.5262], ["C", 0.1667, 1.0, 0.5262], ["C", 0.3333, 0.3333, 0.5262], ["C", 0.5, 0.6667, 0.5262], ["C", 0.5, 0.1667, 0.5262], ["C", 0.6667, 0.5, 0.5262], ["C", 0.8333, 0.8333, 0.5262], ["C", 0.6667, 1.0, 0.5262], ["C", 0.8333, 0.3333, 0.5262], ["C", 0.0, 0.6667, 0.5262], ["C", 0.0, 0.1667, 0.5262], ["Si", 0.1667, 0.5, 0.4851], ["Si", 0.3333, 0.8333, 0.4851], ["Si", 0.1667, 1.0, 0.4851], ["Si", 0.3333, 0.3333, 0.4851], ["Si", 0.5, 0.6667, 0.4851], ["Si", 0.5, 0.1667, 0.4851], ["Si", 0.6667, 0.5, 0.4851], ["Si", 0.8333, 0.8333, 0.4851], ["Si", 0.6667, 1.0, 0.4851], ["Si", 0.8333, 0.3333, 0.4851], ["Si", 0.0, 0.6667, 0.4851], ["Si", 0.0, 0.1667, 0.4851], ["C", 0.1667, 0.6667, 0.4714], ["C", 0.3333, 0.0, 0.4714], ["C", 0.1667, 0.1667, 0.4714], ["C", 0.3333, 0.5, 0.4714], ["C", 0.5, 0.8333, 0.4714], ["C", 0.5, 0.3333, 0.4714], ["C", 0.6667, 0.6667, 0.4714], ["C", 0.8333, 0.0, 0.4714], ["C", 0.6667, 0.1667, 0.4714], ["C", 0.8333, 0.5, 0.4714], ["C", 0.0, 0.8333, 0.4714], ["C", 0.0, 0.3333, 0.4714], ["Si", 0.1667, 0.6667, 0.4305], ["Si", 0.3333, 0.0, 0.4305], ["Si", 0.1667, 0.1667, 0.4305], ["Si", 0.3333, 0.5, 0.4305], ["Si", 0.5, 0.8333, 0.4305], ["Si", 0.5, 0.3333, 0.4305], ["Si", 0.6667, 0.6667, 0.4305], ["Si", 0.8333, 0.0, 0.4305], ["Si", 0.6667, 0.1667, 0.4305], ["Si", 0.8333, 0.5, 0.4305], ["Si", 0.0, 0.8333, 0.4305], ["Si", 0.0, 0.3333, 0.4305], ["C", 1.0, 0.5, 0.417], ["C", 0.1667, 0.8333, 0.417], ["C", 0.0, 0.0, 0.417], ["C", 0.1667, 0.3333, 0.417], ["C", 0.3333, 0.6667, 0.417], ["C", 0.3333, 0.1667, 0.417], ["C", 0.5, 0.5, 0.417], ["C", 0.6667, 0.8333, 0.417], ["C", 0.5, 1.0, 0.417], ["C", 0.6667, 0.3333, 0.417], ["C", 0.8333, 0.6667, 0.417], ["C", 0.8333, 0.1667, 0.417], ["Si", 1.0, 0.5, 0.3759], ["Si", 0.1667, 0.8333, 0.3759], ["Si", 0.0, 0.0, 0.3759], ["Si", 0.1667, 0.3333, 0.3759], ["Si", 0.3333, 0.6667, 0.3759], ["Si", 0.3333, 0.1667, 0.3759], ["Si", 0.5, 0.5, 0.3759], ["Si", 0.6667, 0.8333, 0.3759], ["Si", 0.5, 1.0, 0.3759], ["Si", 0.6667, 0.3333, 0.3759], ["Si", 0.8333, 0.6667, 0.3759], ["Si", 0.8333, 0.1667, 0.3759], ["C", 0.1667, 0.6667, 0.3622], ["C", 0.3333, 0.0, 0.3622], ["C", 0.1667, 0.1667, 0.3622], ["C", 0.3333, 0.5, 0.3622], ["C", 0.5, 0.8333, 0.3622], ["C", 0.5, 0.3333, 0.3622], ["C", 0.6667, 0.6667, 0.3622], ["C", 0.8333, 0.0, 0.3622], ["C", 0.6667, 0.1667, 0.3622], ["C", 0.8333, 0.5, 0.3622], ["C", 0.0, 0.8333, 0.3622], ["C", 0.0, 0.3333, 0.3622], ["H", 0.1667, 0.6667, 0.339], ["H", 0.3333, 0.0, 0.339], ["H", 0.1667, 0.1667, 0.339], ["H", 0.3333, 0.5, 0.339], ["H", 0.5, 0.8333, 0.339], ["H", 0.5, 0.3333, 0.339], ["H", 0.6667, 0.6667, 0.339], ["H", 0.8333, 0.0, 0.339], ["H", 0.6667, 0.1667, 0.339], ["H", 0.8333, 0.5, 0.339], ["H", 0.0, 0.8333, 0.339], ["H", 0.0, 0.3333, 0.339], ["Si", 0.0004, 0.4941, 0.9993], ["Si", 0.1594, 0.8283, 0.9984], ["Si", 0.9985, 0.9997, 0.9984], ["Si", 0.1675, 0.3333, 0.9989], ["Si", 0.3358, 0.6697, 0.0027], ["Si", 0.3319, 0.165, 0.9985], ["Si", 0.5028, 0.5017, 0.0021], ["Si", 0.6663, 0.8282, 0.0017], ["Si", 0.5, 0.9945, 0.9998], ["Si", 0.6674, 0.3318, 0.9986], ["Si", 0.829, 0.6646, 0.0024], ["Si", 0.8322, 0.1634, 0.9989], ["C", 0.1651, 0.6651, 0.0132], ["C", 0.331, 0.9956, 0.0115], ["C", 0.1661, 0.1655, 0.0126], ["C", 0.334, 0.5006, 0.0133], ["C", 0.5024, 0.8331, 0.015], ["C", 0.4996, 0.3319, 0.0132], ["C", 0.6658, 0.6647, 0.0163], ["C", 0.8322, 0.9976, 0.0131], ["C", 0.6647, 0.1638, 0.0125], ["C", 0.8346, 0.4985, 0.0128], ["C", 0.9983, 0.8326, 0.0133], ["C", 0.9994, 0.3298, 0.0135], ["Si", 0.1658, 0.6664, 0.0544], ["Si", 0.3326, 0.999, 0.0537], ["Si", 0.1662, 0.1663, 0.0538], ["Si", 0.3331, 0.4996, 0.0547], ["Si", 0.5009, 0.8338, 0.0553], ["Si", 0.4998, 0.3328, 0.0543], ["Si", 0.6665, 0.6664, 0.0559], ["Si", 0.8335, 0.9998, 0.0542], ["Si", 0.6661, 0.1661, 0.0539], ["Si", 0.8336, 0.4993, 0.0542], ["Si", 0.0001, 0.8337, 0.0544], ["Si", 0.9997, 0.3323, 0.0542], ["C", 0.1667, 0.5, 0.0681], ["C", 0.3333, 0.8333, 0.0681], ["C", 0.1667, 1.0, 0.0681], ["C", 0.3333, 0.3333, 0.0681], ["C", 0.5, 0.6667, 0.0681], ["C", 0.5, 0.1667, 0.0681], ["C", 0.6667, 0.5, 0.0681], ["C", 0.8333, 0.8333, 0.0681], ["C", 0.6667, 1.0, 0.0681], ["C", 0.8333, 0.3333, 0.0681], ["C", 0.0, 0.6667, 0.0681], ["C", 0.0, 0.1667, 0.0681], ["Si", 0.1667, 0.5, 0.1092], ["Si", 0.3333, 0.8333, 0.1092], ["Si", 0.1667, 1.0, 0.1092], ["Si", 0.3333, 0.3333, 0.1092], ["Si", 0.5, 0.6667, 0.1092], ["Si", 0.5, 0.1667, 0.1092], ["Si", 0.6667, 0.5, 0.1092], ["Si", 0.8333, 0.8333, 0.1092], ["Si", 0.6667, 1.0, 0.1092], ["Si", 0.8333, 0.3333, 0.1092], ["Si", 0.0, 0.6667, 0.1092], ["Si", 0.0, 0.1667, 0.1092], ["C", 0.1667, 0.6667, 0.1229], ["C", 0.3333, 0.0, 0.1229], ["C", 0.1667, 0.1667, 0.1229], ["C", 0.3333, 0.5, 0.1229], ["C", 0.5, 0.8333, 0.1229], ["C", 0.5, 0.3333, 0.1229], ["C", 0.6667, 0.6667, 0.1229], ["C", 0.8333, 0.0, 0.1229], ["C", 0.6667, 0.1667, 0.1229], ["C", 0.8333, 0.5, 0.1229], ["C", 0.0, 0.8333, 0.1229], ["C", 0.0, 0.3333, 0.1229], ["Si", 0.1667, 0.6667, 0.1638], ["Si", 0.3333, 0.0, 0.1638], ["Si", 0.1667, 0.1667, 0.1638], ["Si", 0.3333, 0.5, 0.1638], ["Si", 0.5, 0.8333, 0.1638], ["Si", 0.5, 0.3333, 0.1638], ["Si", 0.6667, 0.6667, 0.1638], ["Si", 0.8333, 0.0, 0.1638], ["Si", 0.6667, 0.1667, 0.1638], ["Si", 0.8333, 0.5, 0.1638], ["Si", 0.0, 0.8333, 0.1638], ["Si", 0.0, 0.3333, 0.1638], ["C", 1.0, 0.5, 0.1773], ["C", 0.1667, 0.8333, 0.1773], ["C", 0.0, 0.0, 0.1773], ["C", 0.1667, 0.3333, 0.1773], ["C", 0.3333, 0.6667, 0.1773], ["C", 0.3333, 0.1667, 0.1773], ["C", 0.5, 0.5, 0.1773], ["C", 0.6667, 0.8333, 0.1773], ["C", 0.5, 1.0, 0.1773], ["C", 0.6667, 0.3333, 0.1773], ["C", 0.8333, 0.6667, 0.1773], ["C", 0.8333, 0.1667, 0.1773], ["Si", 1.0, 0.5, 0.2184], ["Si", 0.1667, 0.8333, 0.2184], ["Si", 0.0, 0.0, 0.2184], ["Si", 0.1667, 0.3333, 0.2184], ["Si", 0.3333, 0.6667, 0.2184], ["Si", 0.3333, 0.1667, 0.2184], ["Si", 0.5, 0.5, 0.2184], ["Si", 0.6667, 0.8333, 0.2184], ["Si", 0.5, 1.0, 0.2184], ["Si", 0.6667, 0.3333, 0.2184], ["Si", 0.8333, 0.6667, 0.2184], ["Si", 0.8333, 0.1667, 0.2184], ["C", 0.1667, 0.6667, 0.2321], ["C", 0.3333, 0.0, 0.2321], ["C", 0.1667, 0.1667, 0.2321], ["C", 0.3333, 0.5, 0.2321], ["C", 0.5, 0.8333, 0.2321], ["C", 0.5, 0.3333, 0.2321], ["C", 0.6667, 0.6667, 0.2321], ["C", 0.8333, 0.0, 0.2321], ["C", 0.6667, 0.1667, 0.2321], ["C", 0.8333, 0.5, 0.2321], ["C", 0.0, 0.8333, 0.2321], ["C", 0.0, 0.3333, 0.2321], ["H", 0.1667, 0.6667, 0.2553], ["H", 0.3333, 0.0, 0.2553], ["H", 0.1667, 0.1667, 0.2553], ["H", 0.3333, 0.5, 0.2553], ["H", 0.5, 0.8333, 0.2553], ["H", 0.5, 0.3333, 0.2553], ["H", 0.6667, 0.6667, 0.2553], ["H", 0.8333, 0.0, 0.2553], ["H", 0.6667, 0.1667, 0.2553], ["H", 0.8333, 0.5, 0.2553], ["H", 0.0, 0.8333, 0.2553], ["H", 0.0, 0.3333, 0.2553], ["O", 0.9129, 0.5341, 0.8639], ["O", 0.9131, 0.7319, 0.758], ["O", 0.5442, 0.1162, 0.8314], ["B", 0.9818, 0.381, 0.7297], ["B", 0.8099, 0.2126, 0.8173], ["B", 0.9862, 0.5606, 0.8911], ["O", 0.4364, 0.6203, 0.6727], ["O", 0.2205, 0.4046, 0.6847], ["B", 0.3291, 0.5457, 0.6919], ["O", 0.9713, 0.4732, 0.629], ["O", 0.3986, 0.7768, 0.7551], ["O", 0.5523, 0.6025, 0.8671], ["B", 0.2691, 0.3034, 0.6851], ["B", 0.3524, 0.8396, 0.8566], ["O", 0.2364, 0.82, 0.7821], ["O", 0.3504, 0.6987, 0.9665], ["O", 0.4991, 0.0078, 0.6295], ["B", 0.6986, 0.876, 0.7342], ["Y", 0.3412, 0.4476, 0.8058], ["O", 0.3396, 0.1727, 0.9634], ["O", 0.1138, 0.1998, 0.903], ["O", 0.842, 0.3116, 0.8392], ["O", 0.4623, 0.4176, 0.7697], ["O", 0.4337, 0.8014, 0.9219], ["B", 0.1736, 0.1664, 0.6388], ["O", 0.8146, 0.8317, 0.6673], ["O", 0.5604, 0.1718, 0.9032], ["B", 0.8348, 0.7434, 0.7343], ["B", 0.804, 0.4052, 0.8506], ["B", 0.288, 0.8118, 0.7559], ["O", 0.4856, 0.5259, 0.6302], ["O", 0.0316, 0.0388, 0.63], ["O", 0.9735, 0.2569, 0.7194], ["Y", 0.6106, 0.79, 0.8982], ["O", 0.1749, 0.3457, 0.9638], ["O", 0.6675, 0.336, 0.9636], ["B", 0.8438, 0.3469, 0.6382], ["B", 0.1298, 0.8018, 0.6593], ["B", 0.4654, 0.455, 0.8698], ["O", 0.0497, 0.4504, 0.7551], ["O", 0.3092, 0.9421, 0.8628], ["O", 0.3254, 0.5986, 0.7186], ["B", 0.5919, 0.4997, 0.7833], ["Y", 0.9479, 0.8213, 0.9344], ["B", 0.8459, 0.6227, 0.777], ["O", 0.7669, 0.8731, 0.8464], ["O", 0.4696, 0.3771, 0.8928], ["O", 0.2999, 0.1669, 0.629], ["O", 0.8323, 0.8744, 0.7349], ["O", 0.0575, 0.8327, 0.8466], ["O", 0.1713, 0.1735, 0.6712], ["O", 0.6655, 0.8443, 0.6302], ["O", 0.1441, 0.3057, 0.7772], ["Y", 0.9722, 0.1996, 0.6691], ["Y", 0.0024, 0.2759, 0.9347], ["O", 0.7094, 0.0016, 0.7407], ["O", 0.7094, 0.5031, 0.7696], ["B", 0.8823, 0.9459, 0.8666], ["O", 0.8447, 0.2079, 0.6287], ["O", 0.7261, 0.0569, 0.8288], ["O", 0.0254, 0.4691, 0.903], ["O", 0.7574, 0.6365, 0.7162], ["Y", 0.4519, 0.2033, 0.8623], ["Y", 0.5032, 0.3345, 0.939], ["O", 0.5053, 0.8967, 0.8546], ["B", 0.1703, 0.9327, 0.8608], ["Y", 0.5922, 0.1032, 0.6684], ["Y", 0.1176, 0.6808, 0.815], ["B", 0.103, 0.123, 0.8805], ["O", 0.7039, 0.3304, 0.6307], ["O", 0.3814, 0.3673, 0.8464], ["O", 0.8558, 0.2304, 0.7911], ["O", 0.3881, 0.3315, 0.6989], ["O", 0.9928, 0.9917, 0.963], ["O", 0.842, 0.9571, 0.7981], ["B", 0.6589, 0.6657, 0.9559], ["Y", 0.5795, 0.4296, 0.7236], ["O", 0.7108, 0.0491, 0.9034], ["Y", 0.9191, 0.1084, 0.7604], ["O", 0.799, 0.6701, 0.9669], ["O", 0.1628, 0.823, 0.6304], ["O", 0.4993, 0.9612, 0.9637], ["O", 0.8352, 0.1622, 0.9639], ["B", 0.3032, 0.8812, 0.7035], ["O", 0.9985, 0.777, 0.6694], ["O", 0.4395, 0.9912, 0.7011], ["O", 0.0184, 0.6875, 0.905], ["O", 0.6515, 0.792, 0.9663], ["O", 0.7446, 0.0064, 0.6709], ["O", 0.1589, 0.2965, 0.6289], ["O", 0.9059, 0.44, 0.7169], ["O", 0.5316, 0.5262, 0.9659], ["B", 0.4441, 0.8283, 0.9512], ["O", 0.8317, 0.6819, 0.6301], ["O", 0.6762, 0.6717, 0.9255], ["O", 0.133, 0.8075, 0.9623], ["O", 0.6759, 0.4015, 0.8489], ["O", 0.2362, 0.8331, 0.7303], ["B", 0.7381, 0.8917, 0.656], ["O", 0.2611, 0.7029, 0.8517], ["B", 0.423, 0.5974, 0.643], ["B", 0.5827, 0.0222, 0.8386], ["B", 0.6328, 0.1066, 0.9056], ["Y", 0.7714, 0.6477, 0.8428], ["O", 0.3449, 0.6487, 0.629], ["B", 0.7817, 0.9592, 0.8219], ["Y", 0.1626, 0.6519, 0.9361], ["O", 0.1955, 0.0632, 0.8745], ["O", 0.6657, 0.3188, 0.6975], ["O", 0.6021, 0.5782, 0.8074], ["O", 0.8545, 0.3287, 0.6704], ["O", 0.5744, 0.7445, 0.7294], ["O", 0.8912, 0.6243, 0.8046], ["B", 0.1171, 0.4189, 0.7768], ["B", 0.8087, 0.3704, 0.6952], ["O", 0.2288, 0.8099, 0.6786], ["B", 0.8813, 0.7634, 0.6548], ["B", 0.4344, 0.7136, 0.7337], ["O", 0.8626, 0.8702, 0.891], ["O", 0.1785, 0.517, 0.7995], ["O", 0.0134, 0.4889, 0.9638], ["O", 0.9915, 0.0778, 0.8594]]}, "definitions": "The barrier for holes is the channel's valence edge less the insulator's, and that for electrons is the insulator's conduction edge less the channel's. By our own rule, the glass's valence edge passes over one filled level for every 20 anions, which in oxides usually puts it 0.2 to 0.7 eV under the highest, and with nitrogen can put it further. Its conduction edge passes over up to as many empty levels that are spread over fewer than ten atoms.", "run_times": ["r²SCAN and HSE06 on the channel's crystal (8 atoms): 8 s on 16 vCPUs (Intel Xeon).", "melt, quench and vibrations of the glass with PET-MAD, 6 runs (125 atoms): 1,434 to 1,742 s each on 4 vCPUs (Intel Xeon).", "r²SCAN relaxation of the glass in the DFT code, 6 runs (125 atoms): 213 to 490 s each on 16 vCPUs (AMD EPYC, Intel Xeon).", "levels of the glass in the DFT code, once with HSE06 and twice with dielectric-dependent PBE0, 6 runs (125 atoms): 249 to 910 s each on 16 vCPUs (AMD EPYC, Intel Xeon).", "melt and quench of the insulator on the channel with PET-MAD, 10 runs (290 atoms): 879 to 3,133 s each on 16 vCPUs (AMD EPYC, Intel Xeon).", "r²SCAN relaxation of the stack in the DFT code, 10 runs (386 atoms): 173 to 389 s each on 16 vCPUs (AMD EPYC, Intel Xeon)."]}